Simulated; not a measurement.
{"material": "amorphous In₃₈Ga₃₆Zn₂₆ oxide", "family": "amorphous oxide semiconductors", "design": {"base": "In", "second": "Zn", "second_percent": 26, "third": "Ga", "third_percent": 36, "fourth": null, "fourth_percent": 0}, "nominal_atomic_percent": {"Ga": 15.19, "In": 16.03, "O": 57.81, "Zn": 10.97}, "method": "One cell of this glass, which learned potentials quenched from the melt and DFT then relaxed. One cell's values scatter about the glass's. Springs kept the hot anions from pairing. So fast a quench leaves more disorder than a real glass has, and the composition may really crystallise or unmix. VASP then calculated the cells in r²SCAN+rVV10 at one k-point, without spin. A cell counts as relaxed if no force is over 0.15 eV/Å. A learned potential proposes how the ions follow a strain or a field, and directions in which it slides are pinned. That can leave one cell's modulus a fifth too high. The moduli are Voigt's averages, an upper bound. Neighbours are counted within 1.32 times the cation's usual distance to its three nearest anions, and their means are over the cations. The mean bond length averages each kind of bond's median. The formation energy is from the elements' crystals and molecules, whose runs had their own cutoff and k-meshes, with no correction. The electrons' responses are plain r²SCAN's. ε∞ is from our DFT code, by perturbation theory on a 3×3×3 mesh, with the cells as VASP had relaxed them. The ions' part of κ is VASP's, with Born charges from a finite field at one k-point. The spectrum is VASP's, of independent electrons on a 3×3×3 mesh, with the empty bands raised by HSE06's shift. Tauc's line is fitted where α is 30,000 to 200,000 per cm, and no gap is given where it ends well below the cells' lowest transitions. The index is at 633 nm, from our DFT code's ε∞, with that spectrum's dispersion.", "check_against_measurements": {"summary": "Against measurements on dense films and bulk glasses of oxides and oxynitrides, this method's mean error, and its root-mean-square error in a change, were: density 1% low and 5% (45 cases); Young's modulus 18% low and 21% (29 cases); index 1% high and 3% (34 cases); dielectric constant κ 3% low and 37% (76 cases); Tauc gap 13% low and 23% (31 cases, and 1 with no value). Over amorphous materials of all sorts, they were 1% high and 2% for 50 bond lengths, and 1% high and 13% for 53 coordination numbers. No formation energy or thermal conductivity was compared. Those cases had ε∞ from VASP's finite field at one k-point, so the index and κ with our DFT code's ε∞ haven't been compared with measurements.", "properties": {"density": {"bar": "met", "least_change_taken_as_resolved": "12%"}, "Young's modulus": {"bar": "missed, with an error in a change of 21% (23% among films), against a bar of 11% and 64% for predicting no change", "least_change_taken_as_resolved": "26%"}, "refractive index": {"bar": "missed, with an error in a change of 4.1% among films, against a bar of 3.5% and 19% for predicting no change", "least_change_taken_as_resolved": "7%"}, "dielectric constant κ": {"bar": "missed, with an error in a change of 37% (45% among films), against a bar of 15% and 90% for predicting no change", "least_change_taken_as_resolved": "57%"}, "mean bond length": {"bar": "missed, with an error in a change of 2.7% among films, against a bar of 2% and 22% for predicting no change", "least_change_taken_as_resolved": "4%"}, "mean coordination number": {"bar": "missed, with an error in a change of 13% (15% among films), against a bar of 10% and 69% for predicting no change", "least_change_taken_as_resolved": "17%"}}}, "atoms_in_the_cell": {"Ga": 15, "In": 17, "O": 59, "Zn": 11}, "density_g_per_cm3": 6.132, "youngs_modulus_gpa": 90.965, "mean_coordination": 4.86, "mean_bond_length_angstrom": 2.031, "formation_energy_ev_per_atom": -1.802, "static_dielectric_constant": 17.025, "refractive_index": 2.117, "bulk_modulus_gpa": 88.058, "shear_modulus_gpa": 34.253, "electronic_dielectric_constant": 4.237, "hse06_gap_between_levels_at_gamma_ev": 2.187, "failures": [], "structure_from_the_learned_potential": {"cubic_cell_side_angstrom": 10.85, "positions_angstrom": {"Ga": [[9.158, 9.134, 3.954], [9.205, 2.707, 9.413], [9.39, 10.171, 9.197], [9.434, 5.925, 5.174], [2.606, 7.331, 6.015], [9.685, 6.912, 10.03], [0.496, 5.972, 7.685], [4.764, 9.216, 6.818], [6.126, 4.784, 3.167], [7.892, 6.784, 1.267], [3.876, 10.773, 3.982], [6.384, 2.977, 0.377], [4.278, 5.647, 0.401], [0.767, 2.998, 2.412], [4.562, 0.554, 0.47]], "In": [[1.147, 4.25, 10.569], [8.871, 3.72, 2.048], [6.834, 4.981, 8.935], [0.252, 6.501, 2.744], [6.622, 0.864, 8.825], [0.949, 2.519, 7.302], [1.363, 0.827, 10.321], [10.752, 9.17, 0.845], [6.03, 8.653, 3.666], [7.388, 10.113, 1.142], [0.462, 10.006, 6.579], [6.176, 8.288, 9.555], [6.008, 5.967, 5.976], [3.686, 2.713, 2.552], [3.289, 8.917, 1.39], [8.222, 2.965, 6.284], [4.781, 2.788, 6.12]], "O": [[10.321, 0.13, 10.679], [7.96, 1.479, 4.729], [1.173, 8.342, 5.64], [0.163, 4.619, 1.55], [5.972, 2.844, 9.313], [1.254, 4.513, 6.858], [8.687, 1.087, 8.733], [3.176, 9.491, 7.694], [7.931, 4.94, 5.485], [6.738, 8.096, 1.651], [5.203, 10.137, 5.303], [7.871, 6.577, 10.197], [8.483, 3.901, 8.17], [2.284, 10.85, 4.902], [9.394, 9.674, 7.391], [7.686, 9.037, 5.114], [0.008, 5.635, 9.443], [10.418, 10.294, 4.644], [3.189, 2.349, 7.366], [5.136, 4.749, 7.522], [10.61, 4.954, 4.128], [5.5, 4.188, 4.838], [9.89, 6.654, 6.826], [4.428, 7.466, 6.33], [9.173, 9.734, 2.205], [8.338, 3.288, 0.078], [7.828, 9.505, 10.041], [3.402, 1.015, 9.786], [6.951, 6.987, 7.688], [0.248, 2.756, 9.363], [1.702, 2.472, 0.899], [9.55, 7.348, 3.965], [9.782, 7.088, 1.081], [2.146, 6.864, 7.842], [3.126, 4.623, 9.994], [6.042, 9.813, 8.011], [6.448, 1.674, 6.825], [10.042, 2.177, 2.707], [6.796, 3.085, 2.332], [5.936, 4.931, 0.029], [3.198, 6.803, 1.339], [10.399, 8.514, 9.639], [3.902, 8.809, 3.389], [4.571, 2.478, 0.733], [5.732, 6.59, 3.938], [7.816, 5.434, 2.484], [3.485, 0.331, 2.055], [4.884, 9.576, 0.096], [1.932, 9.482, 10.714], [1.067, 0.518, 8.014], [6.323, 10.587, 2.849], [4.625, 1.709, 4.186], [4.413, 7.103, 9.662], [4.442, 4.751, 2.283], [2.022, 3.16, 3.695], [2.435, 6.184, 4.558], [1.128, 8.411, 2.405], [6.483, 0.934, 0.156], [10.221, 2.301, 6.021]], "Zn": [[6.506, 1.536, 3.446], [1.399, 9.447, 3.988], [4.02, 2.906, 9.522], [2.823, 8.428, 9.288], [8.413, 8.087, 7.013], [1.502, 4.533, 4.944], [3.784, 6.476, 3.236], [9.896, 1.273, 4.397], [3.093, 0.492, 7.863], [7.025, 0.029, 5.706], [3.716, 5.763, 8.333]]}}, "structure_relaxed_by_dft": {"cubic_cell_side_angstrom": 10.807, "positions_angstrom": {"Ga": [[9.129, 9.09, 3.937], [9.18, 2.719, 9.397], [9.36, 10.15, 9.141], [9.353, 5.877, 5.121], [2.561, 7.293, 5.957], [9.658, 6.893, 9.97], [0.475, 5.951, 7.641], [4.737, 9.147, 6.791], [6.099, 4.782, 3.15], [7.891, 6.769, 1.267], [3.855, 10.734, 3.985], [6.38, 2.987, 0.388], [4.251, 5.635, 0.385], [0.785, 2.956, 2.388], [4.555, 0.557, 0.485]], "In": [[1.166, 4.244, 10.532], [8.865, 3.734, 2.095], [6.808, 4.978, 8.896], [0.34, 6.474, 2.763], [6.586, 0.85, 8.806], [0.966, 2.505, 7.29], [1.365, 0.819, 10.278], [10.707, 9.131, 0.829], [6.0, 8.625, 3.65], [7.367, 10.085, 1.137], [0.462, 9.981, 6.557], [6.151, 8.245, 9.538], [5.973, 5.933, 5.946], [3.699, 2.724, 2.561], [3.26, 8.882, 1.385], [8.199, 2.919, 6.302], [4.758, 2.783, 6.106]], "O": [[10.265, 0.145, 10.648], [7.941, 1.463, 4.734], [1.131, 8.309, 5.611], [0.218, 4.612, 1.56], [5.972, 2.847, 9.277], [1.279, 4.499, 6.833], [8.649, 1.112, 8.677], [3.139, 9.428, 7.646], [7.854, 4.875, 5.441], [6.719, 8.074, 1.646], [5.183, 10.082, 5.283], [7.836, 6.579, 10.149], [8.468, 3.917, 8.143], [2.274, 0.009, 4.943], [9.333, 9.668, 7.329], [7.654, 8.972, 5.1], [0.015, 5.6, 9.401], [10.386, 10.258, 4.621], [3.179, 2.335, 7.364], [5.108, 4.71, 7.488], [10.519, 4.878, 4.09], [5.383, 4.198, 4.795], [9.815, 6.613, 6.779], [4.385, 7.399, 6.269], [9.138, 9.698, 2.19], [8.334, 3.315, 0.113], [7.8, 9.482, 9.987], [3.42, 0.996, 9.748], [6.898, 6.955, 7.647], [0.264, 2.75, 9.337], [1.732, 2.446, 0.881], [9.546, 7.306, 3.928], [9.785, 7.063, 1.068], [2.125, 6.849, 7.811], [3.127, 4.598, 9.933], [6.014, 9.759, 7.981], [6.407, 1.654, 6.813], [10.005, 2.142, 2.674], [6.782, 3.086, 2.347], [5.936, 4.935, 0.04], [3.119, 6.774, 1.311], [10.383, 8.492, 9.551], [3.869, 8.748, 3.39], [4.567, 2.478, 0.745], [5.705, 6.576, 3.914], [7.798, 5.435, 2.501], [3.457, 0.314, 2.065], [4.883, 9.529, 0.119], [1.916, 9.45, 10.657], [1.067, 0.507, 8.017], [6.288, 10.553, 2.836], [4.615, 1.702, 4.187], [4.386, 7.068, 9.624], [4.411, 4.755, 2.252], [2.022, 3.105, 3.702], [2.322, 6.17, 4.459], [1.14, 8.414, 2.387], [6.484, 0.943, 0.169], [10.205, 2.3, 6.006]], "Zn": [[6.497, 1.532, 3.451], [1.389, 9.436, 3.967], [4.018, 2.886, 9.461], [2.742, 8.361, 9.231], [8.364, 8.06, 6.965], [1.456, 4.473, 4.919], [3.758, 6.463, 3.215], [9.872, 1.275, 4.379], [3.097, 0.469, 7.839], [7.011, 0.007, 5.716], [3.689, 5.733, 8.286]]}}, "run_times": ["r²SCAN response to a field in our DFT code, 4 runs (97 to 102 atoms): 27 to 36 s each on one H100."]}